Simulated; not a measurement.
{"title": "Selective deposition: binding and first reactions of Ru(cymene)(chd) [(1,3-cyclohexadiene)(p-cymene)ruthenium] on Cu₂O(100) with 5.6 bridging OH per nm² (a model of copper's native oxide)", "notation": "A star marks what is bound to the surface. ·H marks a molecule or ligand that has taken up a hydrogen. cymene is p-cymene and chd is 1,3-cyclohexadiene.", "series": [{"series": "Selective deposition: Ru(cymene)(chd) [(1,3-cyclohexadiene)(p-cymene)ruthenium] on each surface", "what_changes": "the surface"}, {"series": "Selective deposition: each precursor on Cu₂O(100) with 5.6 bridging OH per nm² (a model of copper's native oxide)", "what_changes": "the precursor"}], "method": {"slab": "The slab was cut from the bulk crystal, with 4 planes of Cu, and an H on each outer O of both sides, so that every Cu is Cu(I) with two bonds. The whole slab was relaxed, and its lower half then held. Three anneals of 1.5 ps from 550 K in r²SCAN+rVV10 found no lower form. For this record DFT relaxed all but the 56 held atoms of the slab's 120 (Cu₆₄H₁₆O₄₀), in a periodic cell of 11.96 by 11.96 Å at 90° (1.43 nm²) that is 32.5 Å high.", "dft": "Plane-wave PAW DFT, with a cutoff of 540 eV (around which the plane waves fade out), the Γ point alone, Gaussian smearing of 0.01 eV and a dipole correction. Each gas is one molecule in a box, at the same cutoff. Structures were converged on r²SCAN+rVV10's own forces, to 0.03 eV/Å unless a doubt says otherwise, by our optimiser, in which a learned potential only chooses the next point. Each energy is then a single point with a search for lower electronic states, magnetic ones included. The values in HSE06-D3(BJ), optB88-vdW and rev-vdW-DF2 are such single points on r²SCAN+rVV10's structures, and not those methods' own minima or saddles. ωB97M-V was run only where r²SCAN+rVV10 gives the slab a gap of over 1.2 eV in all the states concerned.", "search_for_poses": "Poses of the whole molecule were proposed by the learned potential PET-MAD-S 1.6.0 and another learned potential, from 240 starts and by brief heating. DFT relaxed 7 of the lowest. The bound state is the lowest that stayed whole, of those and of the reactions' own starts, and a lower one may exist.", "search_for_reactions": "The sorts of reaction were chosen by rule, from the molecule's groups and the face's sites. Each was searched with the potential PET-MAD (PET-MAD-S 1.6, learned from r²SCAN without spin), with D3(BJ) added, from many docked starts at a few sites of each kind and from the lowest poses, by climbing from half-made bonds and by driving them. A second search with a learned potential proposed further paths. DFT followed the likeliest paths of the likeliest sorts, going by their tops and by how firmly their products are held. A product is its own path's, and a lower one may lie at another site. A saddle has a negative curvature in DFT, and was followed down on both sides. No barrier was searched for between the gas, the bound state and a path's own start. A lower path, or another reaction altogether, may exist.", "warnings": "The optimiser's points go through the program's interface for dynamics, which can warn of a trajectory's energy whenever the search jumps to an unrelated structure. A real change of electronic state at a given structure shows against its single point, and is then listed as a doubt.", "states": "All of these are r²SCAN+rVV10's, unless a key names another method. An atom's number is its place in the cell, and a bonded neighbour is any atom within about 1.3 times the sum of the covalent radii, which at a saddle can be a mere contact. Energies count from the surface before the step, with any arriving gas far away. An imaginary wavenumber is from DFT's curvature along a direction that the optimiser's model gave, so its size is a lower limit. A slab's gap and edges are those of the whole thin slab at its k-points, surface states and underside included, so they aren't the material's own. Where a molecule has no bound empty level, its LUMO is a state of its box. The dipole is the whole cell's, and is positive where its positive end is on top. Lists of vibrations hold the other atoms still, and so can give a smaller imaginary one. Positions are those of the molecule and the atoms that hold it, with the vacuum along +z."}, "known_errors": ["This method's transition states missed our check against measurements: r²SCAN+rVV10 put 18 of 19, mostly of small molecules on silicon and metals, lower against the gas than experiments do, and was off by 0.38 eV on average (76% of their mean size, or 3.7 decades in a rate at 250 °C), and rev-vdW-DF2 by 0.30 eV (59%). A second check judged r²SCAN+rVV10's mean errors by pass marks that we fixed beforehand. Its measurements are mostly of small molecules, and its desorptions mostly of weakly bound ones, near 200 K. The 55 free-energy barriers to desorption from metals were 22% off, mostly too high, which passes, but is no better than guessing one value for all (rev-vdW-DF2 was 30% off, mostly too low, and misses). Without Au and Ag r²SCAN+rVV10's error is 32%, which would miss. The 31 on bare oxides and graphite were 18% off, which passes (rev-vdW-DF2 was 29% off, and misses). The 20 prefactors of desorption were 1.5 decades off, mostly too high, which only just passes, but is no better than guessing one value for all. The 16 free-energy barriers to a first reaction on metals were 26% off, mostly too low, which misses (rev-vdW-DF2 was 26% off, mostly too low, and misses). The 14 free-energy barriers to a layer's decomposition on metals were 51% off, mostly too high, which misses, and is no better than guessing one value for all (rev-vdW-DF2 was 50% off, and misses). The worst was four times too high, in a perfect layer that left its fragments no free site, and 3 more layers gave no value. The 10 chances that a precursor reacts at a collision were 4.2 decades off, too high in 8, which misses, and is no better than guessing one value for all (rev-vdW-DF2 was 4.0 decades off, too high in 8, and misses). About half of those references are our estimates from the dose that saturates a face, whereas the calculation is for its best site. The 12 chances that H₂ or CH₄ reacts at a collision with a metal were 1.6 decades off, too high in 12, which passes (rev-vdW-DF2 was 1.0 decades off, too high in 10, and passes). The 43 full layers' densities were 27% off, which misses. On metals the outcome was right for 42 of 43 molecules that react on heating, and 18 of 27 that leave whole, which misses. Another 5 of its slowest cases hadn't ended. No rate was checked for a precursor of Mo, Ru or Hf, on a native oxide, or for any precursor on a layer.", "In r²SCAN+rVV10, 39 bound states moved by 0.02 eV on average (1% of the binding), and by 0.2 eV at most. The tops of 34 fastest reactions moved by 0.11 eV (11% of the barrier): four were lower by 0.1 to 0.5 eV, and three were higher, the worst by 0.8 and 1.2 eV. Once a slower reaction's top fell by 0.5 eV, which made it the fastest. Both searches share their potentials and their rules for sites, so they can miss the same path.", "Outside the rates, energies are electronic ones, extrapolated to no smearing, with no zero-point, thermal or entropy terms and no spin–orbit coupling. They hold for this slab and coverage, and the slab's size wasn't varied for this case.", "The face is one ideal slab, without steps, defects or impurities other than any that its description names, and it carries one such molecule in each cell.", "These are calculated steps on ideal slabs, and no forecast of whether or where a film grows, even where the methods agree. A rule that we built on such steps called 22 of 50 published cases of selective deposition rightly (44%), where always saying “no selectivity” gets 25."], "doubts": ["A real native oxide is disordered, can have Cu(II) at its top, and has the metal beneath it. This slab has none of those, and no Cu that lacks a bond.", "Some of these results are doubtful; see the notes after them."], "binding": {"value": {"quantity": "adsorption energy, which is negative where it binds. With its sign turned it's the barrier to desorption, if none lies in the way of adsorption", "eV": {"r²SCAN+rVV10": -1.3, "HSE06-D3(BJ)": -1.43, "optB88-vdW": -1.34, "rev-vdW-DF2": -1.01}, "agreement": "The slab's 4 methods with dispersion agree on the sign, and span 0.42 eV, or 32% of r²SCAN+rVV10's value."}, "relaxed_poses_above_the_lowest_in_r²SCAN+rVV10_eV": "0.00, 0.07, 0.08, 0.09, 0.10, 0.11, 0.12. These are the relaxations' own energies, before any search for a lower magnetic state.", "held_by": "no bond or hydrogen bond, going by distances", "shortest_distances_Å": {"its H to the face's Cu": 2.42}, "states": {"the surface alone": {"bonded_neighbours_Å": {"Cu81": "O74 1.84, O97 1.85", "Cu94": "O73 1.84, O102 1.85"}, "bader_charges_e": {"Cu81": 0.59, "Cu94": 0.59}, "gap_eV": {"r²SCAN+rVV10": 1.15, "HSE06-D3(BJ)": 2.39}, "band_edges_from_the_vacuum_eV": {"r²SCAN+rVV10": {"highest_filled": -4.16, "lowest_empty": -3.0}, "HSE06-D3(BJ)": {"highest_filled": -4.9, "lowest_empty": -2.51}}, "dipole_e_Å": 0.01}, "the free molecule": {"bonded_neighbours_Å": {"Ru121": "10 C at 2.12 to 2.25", "H144": "C130 1.08", "H158": "C150 1.08"}, "bader_charges_e": {"Ru121": 0.67, "H144": 0.03, "H158": 0.01}, "homo_lumo_gap_eV": {"r²SCAN+rVV10": 3.69, "HSE06-D3(BJ)": 4.35}}, "the bound molecule": {"bonded_neighbours_Å": {"Cu81": "O74 1.84, O97 1.85, Cu57 2.82", "Cu94": "O73 1.84, O102 1.84, Cu70 2.78", "Ru121": "10 C at 2.13 to 2.28", "H144": "C130 1.09", "H158": "C150 1.09"}, "bader_charges_e": {"Cu81": 0.59, "Cu94": 0.58, "Ru121": 0.63, "H144": 0.07, "H158": 0.0, "sum over the atoms from the gas": 0.0}, "gap_eV": {"r²SCAN+rVV10": 1.16, "HSE06-D3(BJ)": 2.4}, "dipole_e_Å": 0.34}}, "vibrations": {"method": "r²SCAN+rVV10, harmonic, with imaginary wavenumbers written as negative", "moving_atoms": "C16H22Ru", "zero_point_energy_less_the_reactants_eV": 0.01, "wavenumbers_per_cm": [3179, 3153, 3140, 3136, 3133, 3111, 3094, 3093, 3091, 3081, 3080, 3059, 3059, 3047, 3034, 3026, 3013, 3006, 2999, 2987, 2977, 2957, 1552, 1514, 1502, 1494, 1493, 1489, 1483, 1481, 1476, 1473, 1469, 1447, 1435, 1422, 1405, 1404, 1400, 1397, 1379, 1344, 1342, 1331, 1318, 1295, 1272, 1259, 1228, 1216, 1196, 1165, 1160, 1154, 1125, 1122, 1102, 1069, 1067, 1048, 1040, 1019, 1017, 1008, 997, 969, 953, 937, 930, 926, 902, 897, 888, 879, 862, 845, 837, 830, 813, 807, 693, 684, 652, 639, 584, 566, 533, 528, 466, 449, 440, 422, 400, 387, 381, 351, 333, 307, 283, 270, 250, 222, 215, 189, 163, 135, 112, 110, 89, 74, 68, 50, 49, 34, 26, 25, 22]}, "positions_Å": "Cu57 4.50 5.98 11.87; Cu70 -1.54 8.96 11.86; O73 0.01 5.89 12.87; O74 2.97 9.03 12.89; Cu81 3.04 7.43 13.79; Cu94 -0.08 7.51 13.74; O97 3.17 6.03 14.99; O102 -0.24 8.94 14.90; Ru121 1.31 7.66 17.98; C122 -0.39 11.19 17.40; C123 0.57 11.01 18.57; C124 1.36 12.31 18.81; C125 1.55 9.87 18.40; C126 1.95 9.10 19.53; C127 2.92 8.07 19.42; C128 3.53 7.80 18.17; C129 4.57 6.73 18.04; C130 3.17 8.59 17.05; C131 2.16 9.58 17.16; H132 -0.93 10.27 17.18; H133 0.15 11.49 16.49; H134 -1.10 11.98 17.63; H135 -0.02 10.80 19.47; H136 1.95 12.55 17.93; H137 0.68 13.14 19.00; H138 2.04 12.22 19.66; H139 1.46 9.27 20.48; H140 3.18 7.48 20.29; H141 4.37 5.90 18.72; H142 5.56 7.13 18.28; H143 4.61 6.35 17.02; H144 3.65 8.41 16.10; H145 1.92 10.18 16.28; C146 0.49 4.85 18.93; C147 -0.49 5.81 19.62; C148 -0.59 7.11 18.85; C149 -0.68 7.10 17.42; C150 0.26 6.23 16.79; C151 1.10 5.52 17.71; H152 -0.02 3.93 18.62; H153 1.29 4.55 19.61; H154 -1.48 5.35 19.72; H155 -0.15 6.03 20.64; H156 -1.14 7.90 19.35; H157 -1.31 7.77 16.84; H158 0.35 6.17 15.71; H159 1.95 4.98 17.29"}, "reactions": [{"sort": "scission of one of its C–H bonds", "equation": "Ru(cymene)(chd) → C₁₆H₂₁Ru* + H*, by C–H scission, and then H₂O leaves to the gas, taking the face's OH with it", "reacting_bonds": {"where_the_path's_search_began": "at a C bonded to two C, one H and one Ru, with the molecule's H brought to an OH bonded to two Cu, and its C to a Cu atom bonded to two O, across the bond between those", "bonds_to_form": ["H157–O102", "C149–Cu86"], "bonds_to_break": ["C149–H157"], "bonds_free_to_break_or_stay": ["O102–Cu86"]}, "outcome": "One saddle was found on the path. The by-product was then taken away and the rest relaxed by DFT, with no saddle for its leaving searched for.", "doubts": ["Some of these results are doubtful; see the notes after them."], "values": [{"quantity": "barrier, from the bound molecule to the highest saddle", "eV": {"r²SCAN+rVV10": 1.56, "HSE06-D3(BJ)": 1.73, "optB88-vdW": 1.61, "rev-vdW-DF2": 1.53}, "agreement": "The slab's 4 methods with dispersion span 0.20 eV, or 13% of r²SCAN+rVV10's value."}, {"quantity": "energy of the highest saddle, from the reactants apart", "eV": {"r²SCAN+rVV10": 0.26, "HSE06-D3(BJ)": 0.29, "optB88-vdW": 0.27, "rev-vdW-DF2": 0.52}, "agreement": "The slab's 4 methods with dispersion agree on the sign, and span 0.26 eV, or 100% of r²SCAN+rVV10's value."}, {"quantity": "energy of the path's last minimum, from the reactants apart. It lies near or above the products apart, and no barrier between the two is known", "eV": {"r²SCAN+rVV10": 0.08, "HSE06-D3(BJ)": 0.15, "optB88-vdW": 0.1, "rev-vdW-DF2": 0.37}, "agreement": "The slab's 4 methods with dispersion agree on the sign, and span 0.29 eV, about a value near zero."}, {"quantity": "reaction energy with the by-product in the gas, from the reactants apart", "eV": {"r²SCAN+rVV10": -0.72, "HSE06-D3(BJ)": -0.81, "optB88-vdW": -0.66, "rev-vdW-DF2": -0.46}, "agreement": "The slab's 4 methods with dispersion agree on the sign, and span 0.35 eV, or 49% of r²SCAN+rVV10's value."}], "states": [{"state": "the path's start", "is": "a minimum", "energy_eV": -1.28, "lengths_Å": {"H157–O102": 2.76, "C149–Cu86": 3.84, "C149–H157": 1.09, "O102–Cu86": 1.83}, "bonded_neighbours_Å": {"Cu86": "O102 1.83, O75 1.83", "O102": "H118 0.97, Cu86 1.83, Cu94 1.84", "C149": "H157 1.09, C150 1.43, C148 1.43, Ru121 2.13", "H157": "C149 1.09"}, "bader_charges_e": {"Cu86": 0.59, "O102": -1.18, "C149": -0.15, "H157": 0.01, "sum over the atoms from the gas": 0.01}, "gap_eV": {"r²SCAN+rVV10": 1.15, "HSE06-D3(BJ)": 2.4}, "dipole_e_Å": 0.35}, {"state": "the saddle", "is": "a saddle", "energy_eV": 0.26, "lengths_Å": {"H157–O102": 1.26, "C149–Cu86": 1.94, "C149–H157": 1.42, "O102–Cu86": 2.66}, "angles_deg": {"C149–H157–O102": 175, "Cu86–O102–H157": 41, "H157–C149–Cu86": 66, "O102–Cu86–C149": 69}, "imaginary_wavenumber_per_cm": 1107, "bonded_neighbours_Å": {"Cu86": "O75 1.86, C149 1.94, Cu95 2.63, Cu96 2.72", "O102": "H118 0.97, Cu94 1.83", "C149": "C150 1.45, C148 1.46, Cu86 1.94, Ru121 2.17", "H157": "none"}, "bader_charges_e": {"Cu86": 0.52, "O102": -1.17, "C149": -0.46, "H157": 0.44, "sum over the atoms from the gas": 0.1}, "gap_eV": {"r²SCAN+rVV10": 1.15, "HSE06-D3(BJ)": 2.37}, "dipole_e_Å": 0.3}, {"state": "the path's end", "is": "a minimum", "energy_eV": 0.08, "lengths_Å": {"H157–O102": 1.01, "C149–Cu86": 1.89, "C149–H157": 2.11, "O102–Cu86": 2.77}, "bonded_neighbours_Å": {"Cu86": "O75 1.88, C149 1.89, Cu95 2.63, Cu96 2.67", "O102": "H118 0.98, H157 1.01, Cu94 1.87", "C149": "C150 1.44, C148 1.45, Cu86 1.89, Ru121 2.21", "H157": "O102 1.01"}, "bader_charges_e": {"Cu86": 0.44, "O102": -1.21, "C149": -0.38, "H157": 0.59, "sum over the atoms from the gas": 0.18}, "gap_eV": {"r²SCAN+rVV10": 1.12, "HSE06-D3(BJ)": 2.25}, "dipole_e_Å": 0.24}, {"state": "the product without its by-product", "bonded_neighbours_Å": {"Cu86": "O75 1.89, C149 1.96, Cu94 2.41, Cu70 2.58, Cu62 2.68, Cu63 2.81", "C149": "C150 1.46, C148 1.46, Cu94 1.93, Cu86 1.96, Ru121 2.16"}, "bader_charges_e": {"Cu86": 0.46, "C149": -0.42}, "gap_eV": {"r²SCAN+rVV10": 1.17, "HSE06-D3(BJ)": 2.33}, "dipole_e_Å": 0.35}], "vibrations_at_its_top": {"method": "r²SCAN+rVV10, harmonic, with imaginary wavenumbers written as negative", "moving_atoms": "C16H23ORu", "zero_point_energy_less_the_reactants_eV": -0.17, "wavenumbers_per_cm": [3563, 3180, 3168, 3143, 3125, 3114, 3100, 3087, 3086, 3080, 3078, 3076, 3069, 3046, 3044, 3033, 3025, 3019, 3006, 2999, 2959, 2921, 1549, 1510, 1503, 1496, 1495, 1492, 1482, 1481, 1479, 1474, 1470, 1455, 1423, 1409, 1405, 1401, 1398, 1396, 1374, 1356, 1349, 1332, 1323, 1292, 1259, 1254, 1229, 1227, 1217, 1185, 1162, 1158, 1133, 1126, 1102, 1100, 1068, 1049, 1045, 1041, 1021, 1016, 1001, 991, 971, 939, 935, 925, 921, 901, 899, 873, 864, 858, 835, 831, 828, 812, 808, 691, 683, 676, 641, 615, 576, 565, 523, 510, 496, 448, 442, 428, 423, 397, 390, 380, 353, 331, 327, 301, 287, 263, 250, 229, 214, 202, 185, 172, 160, 144, 121, 115, 111, 94, 68, 64, 46, 40, 23, 21, -1116]}, "positions_Å": {"the saddle": "O75 -0.05 11.96 13.02; Cu86 -0.71 11.01 14.48; Cu94 0.32 7.46 13.79; Cu95 -3.24 10.64 13.81; Cu96 0.06 13.56 13.94; O102 0.71 8.82 14.94; H118 1.37 9.44 14.58; Ru121 -0.96 8.83 17.82; C122 3.57 7.41 18.10; C123 2.50 8.31 17.48; C124 2.91 9.77 17.55; C125 1.16 8.01 18.10; C126 0.71 8.64 19.28; C127 -0.52 8.28 19.90; C128 -1.32 7.24 19.33; C129 -2.61 6.84 19.97; C130 -0.87 6.60 18.15; C131 0.33 7.01 17.52; H132 3.71 7.65 19.16; H133 4.53 7.56 17.59; H134 3.30 6.36 18.03; H135 2.41 8.03 16.42; H136 3.85 9.91 17.00; H137 2.16 10.42 17.09; H138 3.08 10.11 18.57; H139 1.28 9.45 19.71; H140 -0.86 8.79 20.79; H141 -3.09 7.70 20.45; H142 -2.44 6.08 20.73; H143 -3.31 6.43 19.24; H144 -1.48 5.82 17.71; H145 0.65 6.54 16.60; C146 -3.29 10.79 18.28; C147 -2.05 11.69 18.12; C148 -0.95 10.93 17.40; C149 -1.23 10.21 16.17; C150 -2.39 9.36 16.36; C151 -3.03 9.45 17.63; H152 -4.18 11.26 17.83; H153 -3.52 10.65 19.33; H154 -2.29 12.62 17.57; H155 -1.69 12.02 19.09; H156 0.02 11.43 17.44; H157 -0.18 9.52 15.50; H158 -2.67 8.62 15.61; H159 -3.78 8.68 17.85", "the product without its by-product": "Cu62 1.45 8.99 11.93; Cu63 -1.47 11.95 11.88; Cu70 -1.55 8.96 11.78; O75 0.01 11.90 12.97; Cu86 -0.24 10.16 13.65; Cu94 -0.18 7.78 14.08; Ru121 -0.22 7.99 17.13; C122 4.07 6.44 18.04; C123 3.09 7.54 17.62; C124 3.45 8.86 18.29; C125 1.67 7.08 17.87; C126 0.89 7.55 18.97; C127 -0.44 7.11 19.14; C128 -1.05 6.18 18.25; C129 -2.45 5.70 18.47; C130 -0.27 5.72 17.16; C131 1.07 6.14 16.99; H132 4.05 6.29 19.12; H133 5.09 6.72 17.75; H134 3.83 5.49 17.56; H135 3.18 7.67 16.54; H136 4.43 9.19 17.93; H137 2.72 9.64 18.05; H138 3.51 8.77 19.37; H139 1.30 8.29 19.66; H140 -1.04 7.52 19.94; H141 -3.06 6.48 18.94; H142 -2.46 4.84 19.14; H143 -2.92 5.41 17.54; H144 -0.68 4.99 16.47; H145 1.65 5.80 16.14; C146 -0.83 10.89 17.84; C147 0.39 11.04 16.94; C148 0.63 9.73 16.20; C149 -0.43 9.20 15.36; C150 -1.67 9.19 16.12; C151 -1.59 9.64 17.47; H152 -1.49 11.77 17.78; H153 -0.53 10.83 18.89; H154 0.25 11.85 16.20; H155 1.28 11.32 17.51; H156 1.65 9.61 15.82; H158 -2.57 8.73 15.72; H159 -2.46 9.43 18.09"}, "notes_on_the_results": {"doubts": ["Its by-product was taken away and the rest relaxed. A short scan of any bond that held it met nothing harder than the reaction itself, but no saddle was searched for, so the rate is an upper limit."]}}, {"sort": "addition of the face's O–H to its chd ligand and its Ru", "equation": "O–H* + Ru(cymene)(chd) → O–Ru(cymene)(chd·H)*", "reacting_bonds": {"where_the_path's_search_began": "at an OH bonded to two Cu, with that group's own hydrogen", "bonds_to_form": ["H120–C148", "Ru121–O104"], "bonds_to_break": ["O104–H120"], "bonds_free_to_break_or_stay": ["Ru121–C148"]}, "outcome": "Two saddles were found on the path.", "values": [{"quantity": "barrier, from the bound molecule to the highest saddle", "eV": {"r²SCAN+rVV10": 1.29, "HSE06-D3(BJ)": 1.68, "optB88-vdW": 1.29, "rev-vdW-DF2": 1.33}, "agreement": "The slab's 4 methods with dispersion span 0.39 eV, or 30% of r²SCAN+rVV10's value."}, {"quantity": "energy of the highest saddle, from the reactants apart", "eV": {"r²SCAN+rVV10": -0.01, "HSE06-D3(BJ)": 0.25, "optB88-vdW": -0.05, "rev-vdW-DF2": 0.32}, "agreement": "The slab's 4 methods with dispersion disagree on the sign, and span 0.37 eV."}, {"quantity": "reaction energy with all the products on the surface, from the reactants apart", "eV": {"r²SCAN+rVV10": -0.66, "HSE06-D3(BJ)": -0.37, "optB88-vdW": -0.55, "rev-vdW-DF2": -0.17}, "agreement": "The slab's 4 methods with dispersion agree on the sign, and span 0.49 eV, or 74% of r²SCAN+rVV10's value."}], "states": [{"state": "saddle 2", "is": "a saddle", "energy_eV": -0.01, "lengths_Å": {"H120–C148": 1.14, "Ru121–O104": 3.01, "O104–H120": 1.91, "Ru121–C148": 2.61}, "angles_deg": {"O104–H120–C148": 161, "Ru121–C148–H120": 61, "H120–O104–Ru121": 49, "C148–Ru121–O104": 64}, "imaginary_wavenumber_per_cm": 84, "bonded_neighbours_Å": {"O104": "Cu88 1.79, Cu96 1.79", "H120": "C148 1.14", "Ru121": "9 C at 2.11 to 2.28", "C148": "H156 1.09, H120 1.14, C149 1.50, C147 1.53"}, "bader_charges_e": {"O104": -1.1, "H120": 0.1, "Ru121": 0.81, "C148": -0.04, "sum over the atoms from the gas": 0.61}, "gap_eV": {"r²SCAN+rVV10": 0.88, "HSE06-D3(BJ)": 1.99}, "dipole_e_Å": 0.99}, {"state": "the path's end", "is": "a minimum", "energy_eV": -0.66, "lengths_Å": {"H120–C148": 1.1, "Ru121–O104": 2.16, "O104–H120": 2.21, "Ru121–C148": 3.15}, "bonded_neighbours_Å": {"O104": "Cu88 1.83, Cu96 1.83, Ru121 2.16", "H120": "C148 1.10", "Ru121": "9 C at 2.09 to 2.32, O104 2.16", "C148": "H156 1.10, H120 1.10, C149 1.51, C147 1.53"}, "bader_charges_e": {"O104": -1.1, "H120": 0.03, "Ru121": 0.91, "C148": 0.04, "sum over the atoms from the gas": 0.55}, "gap_eV": {"r²SCAN+rVV10": 1.12, "HSE06-D3(BJ)": 2.31}, "dipole_e_Å": 0.67}]}, {"sort": "addition of the face's O–H to its cymene ligand and its Ru", "equation": "O–H* + Ru(cymene)(chd) → O–Ru(chd)(cymene·H)*", "reacting_bonds": {"where_the_path's_search_began": "at an OH bonded to two Cu, with that group's own hydrogen", "bonds_to_form": ["H113–C130", "Ru121–O97"], "bonds_to_break": ["O97–H113"], "bonds_free_to_break_or_stay": ["Ru121–C130"]}, "outcome": "One saddle was found on the path.", "values": [{"quantity": "barrier, from the bound molecule to the highest saddle", "eV": {"r²SCAN+rVV10": 1.85, "HSE06-D3(BJ)": 2.24, "optB88-vdW": 1.83, "rev-vdW-DF2": 1.86}, "agreement": "The slab's 4 methods with dispersion span 0.41 eV, or 22% of r²SCAN+rVV10's value."}, {"quantity": "energy of the highest saddle, from the reactants apart", "eV": {"r²SCAN+rVV10": 0.55, "HSE06-D3(BJ)": 0.8, "optB88-vdW": 0.49, "rev-vdW-DF2": 0.85}, "agreement": "The slab's 4 methods with dispersion agree on the sign, and span 0.36 eV, or 65% of r²SCAN+rVV10's value."}, {"quantity": "reaction energy with all the products on the surface, from the reactants apart", "eV": {"r²SCAN+rVV10": -0.09, "HSE06-D3(BJ)": 0.26, "optB88-vdW": -0.06, "rev-vdW-DF2": 0.3}, "agreement": "The slab's 4 methods with dispersion disagree on the sign, and span 0.39 eV, about a value near zero."}], "states": [{"state": "the saddle", "is": "a saddle", "energy_eV": 0.55, "lengths_Å": {"H113–C130": 1.29, "Ru121–O97": 2.23, "O97–H113": 1.35, "Ru121–C130": 3.08}, "angles_deg": {"O97–H113–C130": 153, "Ru121–C130–H113": 59, "H113–O97–Ru121": 93, "C130–Ru121–O97": 55}, "imaginary_wavenumber_per_cm": 988, "bonded_neighbours_Å": {"O97": "Cu89 1.84, Cu81 1.84, Ru121 2.23", "H113": "C130 1.29", "Ru121": "C150 2.10, C126 2.11, C149 2.11, C151 2.12, C148 2.13, C127 2.31, C125 2.51, O97 2.23", "C130": "H144 1.09, H113 1.29, C131 1.44, C128 1.46"}, "bader_charges_e": {"O97": -1.11, "H113": 0.34, "Ru121": 0.77, "C130": -0.14, "sum over the atoms from the gas": 0.21}, "gap_eV": {"r²SCAN+rVV10": 1.16, "HSE06-D3(BJ)": 2.39}, "dipole_e_Å": 0.22, "other_bonds_since_the_reactants": "Ru121–C128 and Ru121–C131 parted"}, {"state": "the path's end", "is": "a minimum", "energy_eV": -0.09, "lengths_Å": {"H113–C130": 1.1, "Ru121–O97": 2.17, "O97–H113": 2.66, "Ru121–C130": 2.82}, "bonded_neighbours_Å": {"O97": "Cu89 1.82, Cu81 1.82, Ru121 2.17", "H113": "C130 1.10", "Ru121": "9 C at 2.14 to 2.38, O97 2.17", "C130": "H113 1.10, H144 1.10, C131 1.50, C128 1.50"}, "bader_charges_e": {"O97": -1.1, "H113": 0.01, "Ru121": 0.89, "C130": 0.07, "sum over the atoms from the gas": 0.58}, "gap_eV": {"r²SCAN+rVV10": 1.1, "HSE06-D3(BJ)": 2.29}, "dipole_e_Å": 0.63}]}, {"sort": "loss of its chd to the gas", "equation": "Ru(cymene)(chd) → Ru(cymene)* + chd, with one of the face's OH pulled off it and onto the Ru in the product's settled form", "reacting_bonds": {"where_the_path's_search_began": "at an OH bonded to two Cu", "bonds_to_form": ["Ru121–O104"], "bonds_to_break": ["Ru121–C148", "Ru121–C149", "Ru121–C150", "Ru121–C151"]}, "outcome": "Three saddles were found on the path. Another proposed path has a saddle 1.03 eV lower in r²SCAN+rVV10, but was passed over, as its product was poorer or its other stages higher or not found. The product has a lower form, which a learned potential found and DFT relaxed, and the way to it wasn't calculated.", "doubts": ["Some of these results are doubtful; see the notes after them."], "values": [{"quantity": "barrier, from the bound molecule to the highest saddle", "eV": {"r²SCAN+rVV10": 2.53, "HSE06-D3(BJ)": 2.64, "optB88-vdW": 2.33, "rev-vdW-DF2": 2.47}, "agreement": "The slab's 4 methods with dispersion span 0.31 eV, or 12% of r²SCAN+rVV10's value."}, {"quantity": "energy of the highest saddle, from the reactants apart", "eV": {"r²SCAN+rVV10": 1.23, "HSE06-D3(BJ)": 1.21, "optB88-vdW": 0.99, "rev-vdW-DF2": 1.46}, "agreement": "The slab's 4 methods with dispersion agree on the sign, and span 0.47 eV, or 38% of r²SCAN+rVV10's value."}, {"quantity": "reaction energy with all the products on the surface, from the reactants apart", "eV": {"r²SCAN+rVV10": 0.06, "HSE06-D3(BJ)": 0.28, "optB88-vdW": -0.08, "rev-vdW-DF2": 0.4}, "agreement": "The slab's 4 methods with dispersion disagree on the sign, and span 0.48 eV, about a value near zero."}, {"quantity": "reaction energy with the by-product in the gas, from the reactants apart", "eV": {"r²SCAN+rVV10": 0.85, "HSE06-D3(BJ)": 1.16, "optB88-vdW": 0.79, "rev-vdW-DF2": 1.06}, "agreement": "The slab's 4 methods with dispersion agree on the sign, and span 0.37 eV, or 44% of r²SCAN+rVV10's value."}, {"quantity": "the same, with the product in its settled form", "eV": {"r²SCAN+rVV10": 0.64, "HSE06-D3(BJ)": 1.07, "optB88-vdW": 0.64, "rev-vdW-DF2": 0.92}, "agreement": "The slab's 4 methods with dispersion agree on the sign, and span 0.43 eV, or 67% of r²SCAN+rVV10's value."}, {"quantity": "desorption energy of the by-product, which includes the surface's relaxation afterwards, with no barrier searched for", "eV": {"r²SCAN+rVV10": 0.79, "HSE06-D3(BJ)": 0.88, "optB88-vdW": 0.86, "rev-vdW-DF2": 0.66}, "agreement": "The slab's 4 methods with dispersion agree on the sign, and span 0.22 eV, or 28% of r²SCAN+rVV10's value."}], "notes": ["Where two minima follow each other on the path, the saddle between them wasn't located. They can differ in conformation or in bonding.", "HSE06-D3(BJ)'s values are less sure, since the program warned of the surface after the step (unconfirmed state)."], "states": [{"state": "saddle 3", "is": "a saddle", "energy_eV": 1.23, "lengths_Å": {"Ru121–O104": 2.09, "Ru121–C148": 3.67, "Ru121–C149": 3.07, "Ru121–C150": 4.02, "Ru121–C151": 5.02}, "angles_deg": {"C148–Ru121–O104": 62, "C149–Ru121–O104": 75, "C150–Ru121–O104": 92, "C151–Ru121–O104": 94}, "imaginary_wavenumber_per_cm": 35, "bonded_neighbours_Å": {"O104": "H120 0.97, Cu88 1.84, Ru121 2.09", "Ru121": "O104 2.09, C131 2.11, C130 2.12, C127 2.14, C128 2.16, C126 2.36, C125 2.37, Cu96 2.40", "C148": "H156 1.08, C149 1.34, C147 1.50", "C149": "H157 1.09, C148 1.34, C150 1.45", "C150": "H158 1.08, C151 1.34, C149 1.45", "C151": "H159 1.08, C150 1.34, C146 1.50"}, "bader_charges_e": {"O104": -1.17, "Ru121": 0.61, "C148": -0.06, "C149": -0.06, "C150": -0.02, "C151": -0.04}, "gap_eV": {"r²SCAN+rVV10": 1.13, "HSE06-D3(BJ)": 2.22}, "dipole_e_Å": 0.43, "other_bonds_since_the_reactants": "Cu96–Ru121 formed, and Cu96–O104 parted"}, {"state": "the path's end", "is": "a minimum", "energy_eV": 0.06, "lengths_Å": {"Ru121–O104": 1.95, "Ru121–C148": 5.35, "Ru121–C149": 4.71, "Ru121–C150": 5.73, "Ru121–C151": 6.67}, "bonded_neighbours_Å": {"O104": "H120 0.97, Ru121 1.95", "Ru121": "O104 1.95, C131 2.17, C125 2.18, C128 2.18, C127 2.19, C130 2.21, C126 2.23, Cu96 2.56, Cu88 2.57", "C148": "H156 1.09, C149 1.34, C147 1.50", "C149": "H157 1.08, C148 1.34, C150 1.46", "C150": "H158 1.08, C151 1.34, C149 1.46", "C151": "H159 1.09, C150 1.34, C146 1.50"}, "bader_charges_e": {"O104": -1.09, "Ru121": 0.73, "C148": -0.07, "C149": -0.05, "C150": -0.05, "C151": -0.07}, "gap_eV": {"r²SCAN+rVV10": 0.76, "HSE06-D3(BJ)": 1.91}, "dipole_e_Å": 0.39, "other_bonds_since_the_reactants": "Cu88–Cu96, Cu88–Ru121 and Cu96–Ru121 formed, and Cu88–O104 and Cu96–O104 parted"}, {"state": "the surface after the step", "is": "a minimum", "lengths_Å": {"Ru121–O104": 1.95}, "bonded_neighbours_Å": {"O104": "H120 0.97, Ru121 1.95", "Ru121": "O104 1.95, C128 2.17, C125 2.17, C131 2.18, C127 2.20, C130 2.21, C126 2.23, Cu96 2.55, Cu88 2.57"}, "bader_charges_e": {"O104": -1.09, "Ru121": 0.72}, "gap_eV": {"r²SCAN+rVV10": 0.8, "HSE06-D3(BJ)": 1.95}, "band_edges_from_the_vacuum_eV": {"r²SCAN+rVV10": {"highest_filled": -3.73, "lowest_empty": -2.93}, "HSE06-D3(BJ)": {"highest_filled": -4.37, "lowest_empty": -2.42}}, "dipole_e_Å": 0.35, "other_bonds_since_the_reactants": "Cu88–Cu96, Cu88–Ru121 and Cu96–Ru121 formed, and Cu88–O104 and Cu96–O104 parted"}, {"state": "the settled product", "bonded_neighbours_Å": {"O104": "H120 0.97, Ru121 2.02", "Ru121": "O104 2.02, C131 2.17, C128 2.17, C125 2.17, C130 2.20, C127 2.22, C126 2.24, Cu96 2.52, Cu88 2.55"}, "bader_charges_e": {"O104": -1.13, "Ru121": 0.68}, "gap_eV": {"r²SCAN+rVV10": 0.44, "HSE06-D3(BJ)": 1.49}, "dipole_e_Å": 0.59}], "notes_on_the_results": {"doubts": ["Intermediate 2 lies 0.46 eV above intermediate 1. No path up to it was converged, so a higher saddle may lie there.", "At saddle 3 none of the step's own bonds is clearly forming or breaking: each is either well beyond a bond's length or little changed by the unstable mode, in which Ru121 moves most. So it's either a very loose saddle or that of another motion on the way, such as a group's turning. Values that rest on it are this path's, and a better path may lie lower."]}}], "rates": {"about": "Rates are by transition-state theory, from each named method's energies on r²SCAN+rVV10's structures, with a value for each temperature. The spread is the range of the methods' logarithms. rev-vdW-DF2 and optB88-vdW are close kin, so their agreement shows little. Gases are ideal, with their translation, rigid rotation, symmetry number and spin. Calculated vibrations are r²SCAN+rVV10's harmonic ones, of the whole molecule and of the surface's light atoms that it engages. A small imaginary one counts as real, and any under 50 cm⁻¹ is raised to that. Estimated vibrations come from a rule of ours, which turns a gas's rigid motions into soft vibrations and is fitted to calculated ones, so their prefactors are only typical ones. On 919 calculated states, most of them outside that fit, it misses the free energy's thermal part by 12% on average (about 13-fold in a rate at 280 °C), and by far more with bulky ligands, so it's shifted to match a like calculated state where there is one. Every site is taken to cover 0.2 nm², to match the calculated one, to ignore its neighbours and to trap each molecule that strikes it while it's empty. Desorption follows from that by detailed balance. “At once” marks a constant over kT/h, about 10¹³ s⁻¹, where this theory fails and no spread is given. A reaction's rate is how fast an unreacted site is converted for good, if that were its only reaction. A product can fall back until its by-product leaves, or until a further step uses it up, which is assumed to take a second. Only the time that a site spends unreacted is counted, so a rate can exceed that step's. The rate includes the wait for a molecule, so it can't exceed the collisions, and methods that all reach that limit may still differ on the barrier. Tunnelling, other conformers and a weakly bound molecule's free gliding are left out, so the spread isn't the whole error. These are single steps on an ideal face, and not rates of growth.", "celsius": [150, 250, 350, 450], "gas_pressure_Pa": 10, "log10_collisions_with_a_site_per_second": [4.2, 4.1, 4.1, 4.0], "the_whole_molecule": {"vibrations": "calculated", "entropy_of_adsorption_J_per_mol_K_at_250_C_and_1_bar": -198, "desorption": {"log10_prefactor_per_second_at_250_C": 18.2, "arrhenius_activation_energy_eV_at_250_C": {"r²SCAN+rVV10": 1.2, "rev-vdW-DF2": 0.91, "optB88-vdW": 1.24, "HSE06-D3(BJ)": 1.34}, "log10_rate_constant_per_second": {"r²SCAN+rVV10": [3.9, 6.7, 8.5, 9.8], "rev-vdW-DF2": [7.4, 9.5, 10.9, 11.9], "optB88-vdW": [3.4, 6.3, 8.2, 9.5], "HSE06-D3(BJ)": [2.3, 5.4, 7.4, 8.9], "spread": [5.1, 4.1, 3.5, 3.0]}}, "log10_share_of_sites_taken_if_it_did_not_react": {"r²SCAN+rVV10": [-0.2, -2.6, -4.4, -5.8], "rev-vdW-DF2": [-3.2, -5.4, -6.8, -7.8], "optB88-vdW": [-0.1, -2.2, -4.1, -5.5], "HSE06-D3(BJ)": [0.0, -1.3, -3.4, -4.9], "spread": [3.2, 4.1, 3.4, 2.9]}}, "reactions": [{"equation": "Ru(cymene)(chd) → C₁₆H₂₁Ru* + H*, by C–H scission, and then H₂O leaves to the gas, taking the face's OH with it", "vibrations": "calculated", "over_its_transition_state_from_the_bound_molecule": {"log10_prefactor_per_second_at_250_C": 12.5, "arrhenius_activation_energy_eV_at_250_C": {"r²SCAN+rVV10": 1.41, "rev-vdW-DF2": 1.38, "optB88-vdW": 1.46, "HSE06-D3(BJ)": 1.58}, "log10_rate_constant_per_second": {"r²SCAN+rVV10": [-4.3, -1.1, 1.1, 2.7], "rev-vdW-DF2": [-4.0, -0.8, 1.3, 2.9], "optB88-vdW": [-4.9, -1.6, 0.7, 2.3], "HSE06-D3(BJ)": [-6.3, -2.7, -0.3, 1.5], "spread": [2.3, 1.9, 1.6, 1.4]}}, "log10_reverse_rate_constant_per_second": {"r²SCAN+rVV10": [11.9, 12.0, 12.1, 12.2], "rev-vdW-DF2": [12.1, 12.2, 12.3, 12.4], "optB88-vdW": [11.9, 12.1, 12.2, 12.3], "HSE06-D3(BJ)": [12.3, 12.3, 12.4, 12.4], "spread": [0.4, 0.3, 0.3, 0.2]}, "log10_chance_that_a_colliding_molecule_reacts_before_it_leaves": {"r²SCAN+rVV10": [-8.2, -7.7, -7.4, -7.1], "rev-vdW-DF2": [-11.3, -10.3, -9.6, -9.0], "optB88-vdW": [-8.4, -7.9, -7.5, -7.2], "HSE06-D3(BJ)": [-8.6, -8.1, -7.7, -7.4], "spread": [3.1, 2.6, 2.2, 1.9]}, "log10_rate_per_site_per_second_if_it_were_the_only_reaction": {"r²SCAN+rVV10": [-4.5, -3.6, -3.3, -3.1], "rev-vdW-DF2": [-7.2, -6.2, -5.5, -4.9], "optB88-vdW": [-5.0, -3.8, -3.5, -3.2], "HSE06-D3(BJ)": [-6.3, -4.0, -3.6, -3.4], "spread": [2.7, 2.6, 2.2, 1.8]}}, {"equation": "O–H* + Ru(cymene)(chd) → O–Ru(cymene)(chd·H)*", "note": "By r²SCAN+rVV10 at 150 °C its product mostly falls back, so its rate rests on the assumed further step, and would be higher if that is quicker.", "vibrations": "calculated", "over_its_transition_state_from_the_bound_molecule": {"log10_prefactor_per_second_at_250_C": 11.2, "log10_rate_constant_per_second": {"r²SCAN+rVV10": [-4.0, -1.1, 0.9, 2.3], "rev-vdW-DF2": [-4.4, -1.4, 0.6, 2.1], "optB88-vdW": [-4.0, -1.0, 0.9, 2.3], "HSE06-D3(BJ)": [-8.6, -4.8, -2.2, -0.4], "spread": [4.6, 3.8, 3.1, 2.7]}}, "log10_rate_per_site_per_second_if_it_were_the_only_reaction": {"r²SCAN+rVV10": [-10.2, -11.0, -11.9, -12.5], "rev-vdW-DF2": [-15.6, -15.8, -15.9, -16.0], "optB88-vdW": [-11.8, -12.0, -12.8, -13.3], "HSE06-D3(BJ)": [-15.0, -13.8, -14.2, -14.5], "spread": [5.4, 4.8, 4.0, 3.5]}}, {"equation": "O–H* + Ru(cymene)(chd) → O–Ru(chd)(cymene·H)*", "note": "By r²SCAN+rVV10 at 150 °C its product mostly falls back, so its rate rests on the assumed further step, and would be higher if that is quicker.", "vibrations": "calculated and estimated", "over_its_transition_state_from_the_bound_molecule": {"log10_prefactor_per_second_at_250_C": 11.2, "log10_rate_constant_per_second": {"r²SCAN+rVV10": [-9.9, -5.9, -3.1, -1.2], "rev-vdW-DF2": [-10.1, -6.0, -3.2, -1.2], "optB88-vdW": [-9.8, -5.7, -3.0, -1.1], "HSE06-D3(BJ)": [-14.6, -9.7, -6.3, -3.9], "spread": [4.8, 4.0, 3.3, 2.8]}}, "log10_rate_per_site_per_second_if_it_were_the_only_reaction": {"r²SCAN+rVV10": [-17.0, -16.5, -16.5, -16.5], "rev-vdW-DF2": [-21.1, -20.3, -19.7, -19.2], "optB88-vdW": [-17.6, -16.8, -16.7, -16.7], "HSE06-D3(BJ)": [-22.5, -19.9, -19.3, -18.9], "spread": [5.5, 3.8, 3.2, 2.7]}}, {"equation": "Ru(cymene)(chd) → Ru(cymene)* + chd, with one of the face's OH pulled off it and onto the Ru in the product's settled form", "vibrations": "calculated and estimated", "over_its_transition_state_from_the_bound_molecule": {"log10_prefactor_per_second_at_250_C": 11.2, "log10_rate_constant_per_second": {"r²SCAN+rVV10": [-18.7, -13.0, -9.1, -6.3], "rev-vdW-DF2": [-18.0, -12.4, -8.6, -5.9], "optB88-vdW": [-16.4, -11.1, -7.5, -4.9], "HSE06-D3(BJ)": [-20.1, -14.1, -10.0, -7.1], "spread": [3.7, 3.0, 2.5, 2.2]}}, "log10_rate_per_site_per_second_if_it_were_the_only_reaction": {"r²SCAN+rVV10": [-18.9, -15.6, -13.6, -12.1], "rev-vdW-DF2": [-21.2, -17.7, -15.4, -13.7], "optB88-vdW": [-16.4, -13.3, -11.6, -10.4], "HSE06-D3(BJ)": [-20.1, -15.4, -13.4, -11.9], "spread": [4.8, 4.4, 3.8, 3.3]}}]}, "notes_on_the_results": {"doubts": ["The bound molecule comes within 2.9 Å of its periodic image, so its energy includes that contact."]}, "run_times": ["placing of the adsorbate's starts, by geometry alone: 9 s on 4 vCPUs (Intel Xeon).", "relaxations with a learned potential, and not DFT, 2 runs (159 atoms): 2 to 61 s each on one shared H100.", "anneals by molecular dynamics, and relaxations with a learned potential, and not DFT, 6 runs (145 to 159 atoms): 25 to 75 s each on one shared H100.", "search for poses with the learned potential PET-MAD-S 1.6.0 and D3 (159 atoms): 1,969 s on 16 vCPUs (AMD EPYC).", "r²SCAN+rVV10 relaxation, with the learned potential PET-MAD choosing the steps, 19 runs (120 to 159 atoms): 53 to 882 s each on 16 vCPUs (AMD EPYC, Intel Xeon).", "r²SCAN+rVV10 single point, with a search for lower electronic states, 38 runs (120 to 159 atoms): 114 to 1,569 s each on 16 vCPUs (AMD EPYC, Intel Xeon).", "r²SCAN+rVV10 relaxation of a molecule in the DFT code, with the learned potential PET-MAD choosing the steps (39 atoms): 61 s on 16 vCPUs (AMD EPYC).", "r²SCAN+rVV10 single point of a molecule in the DFT code, with a search for lower electronic states (39 atoms): 84 s on 16 vCPUs (AMD EPYC).", "search for the step's paths with the learned potential PET-MAD and D3(BJ), 4 runs (159 atoms): 4,141 to 10,281 s each on 32 vCPUs (AMD EPYC, Intel Xeon).", "first guesses at the step's saddles with the learned potential PET-MAD and D3(BJ), 4 runs (159 atoms): 443 to 575 s each on 16 vCPUs (AMD EPYC, Intel Xeon).", "searches for saddles and their ends with a learned potential, and not DFT, 12 runs (159 atoms): 18 to 486 s each on one shared H100.", "turning groups about their bonds, with no energies, 4 runs: 4 to 5 s each on 4 vCPUs (AMD EPYC).", "checks of the proposed structures with the learned potential PET-MAD and D3(BJ), 4 runs (159 atoms): 209 to 783 s each on 8 vCPUs (AMD EPYC, Intel Xeon).", "r²SCAN+rVV10 search for saddles and their ends in the DFT code, with the learned potential PET-MAD choosing the steps, 5 runs (159 atoms): 4,292 to 19,834 s each on 32 vCPUs (Intel Xeon).", "rev-vdW-DF2 single point of a molecule in the DFT code, with a search for lower electronic states (39 atoms): 70 s on 16 vCPUs (Intel Xeon).", "optB88-vdW single point of a molecule in the DFT code, with a search for lower electronic states (39 atoms): 42 s on 16 vCPUs (AMD EPYC).", "HSE06-D3(BJ) single point of a molecule in the DFT code, with a search for lower electronic states (39 atoms): 14 s on one H200.", "rev-vdW-DF2 single point, with a search for lower electronic states, 4 runs (120 to 159 atoms): 57 to 390 s each on 16 vCPUs (AMD EPYC, Intel Xeon).", "optB88-vdW single point, with a search for lower electronic states, 4 runs (120 to 159 atoms): 74 to 410 s each on 16 vCPUs (AMD EPYC, Intel Xeon).", "HSE06-D3(BJ) single point, with a search for lower electronic states (120 atoms): 23 s on one H200.", "rev-vdW-DF2 single points on 3 structures in the DFT code, with a search for lower electronic states, 2 runs (159 atoms): 591 to 895 s each on 16 vCPUs (Intel Xeon).", "optB88-vdW single points on 3 structures in the DFT code, with a search for lower electronic states, 2 runs (159 atoms): 281 to 671 s each on 16 vCPUs (AMD EPYC, Intel Xeon).", "HSE06-D3(BJ) single points on 3 structures in the DFT code, with a search for lower electronic states, 2 runs (159 atoms): 2,778 to 3,391 s each on 16 vCPUs (AMD EPYC, Intel Xeon).", "rev-vdW-DF2 single points on 4 structures in the DFT code, with a search for lower electronic states, 2 runs (159 atoms): 486 to 555 s each on 16 vCPUs (AMD EPYC, Intel Xeon).", "optB88-vdW single points on 4 structures in the DFT code, with a search for lower electronic states, 2 runs (159 atoms): 320 to 839 s each on 16 vCPUs (AMD EPYC, Intel Xeon).", "HSE06-D3(BJ) single points on 4 structures in the DFT code, with a search for lower electronic states, 2 runs (159 atoms): 3,582 to 6,790 s each on 16 vCPUs (AMD EPYC, Intel Xeon).", "r²SCAN+rVV10 relaxation of a molecule in the DFT code, with the learned potential PET-MAD choosing the steps, 2 runs (3 to 14 atoms): 16 to 36 s each on 8 vCPUs (AMD EPYC).", "r²SCAN+rVV10 single point of a molecule in the DFT code, with a search for lower electronic states, 2 runs (3 to 14 atoms): 32 to 45 s each on 8 vCPUs (AMD EPYC, Intel Xeon).", "HSE06-D3(BJ) single point, with a search for lower electronic states, 3 runs (145 to 159 atoms): 1,236 to 2,631 s each on 16 vCPUs (AMD EPYC, Intel Xeon).", "rev-vdW-DF2 single point of a molecule in the DFT code, with a search for lower electronic states, 2 runs (3 to 14 atoms): 20 to 41 s each on 8 vCPUs (AMD EPYC, Intel Xeon).", "optB88-vdW single point of a molecule in the DFT code, with a search for lower electronic states, 2 runs (3 to 14 atoms): 22 to 41 s each on 8 vCPUs (AMD EPYC, Intel Xeon).", "HSE06-D3(BJ) single point of a molecule in the DFT code, with a search for lower electronic states, 2 runs (3 to 14 atoms): 9 to 27 s each on 8 vCPUs (AMD EPYC).", "rev-vdW-DF2 single points on 6 structures in the DFT code, with a search for lower electronic states (159 atoms): 2,366 s on 16 vCPUs (Intel Xeon).", "optB88-vdW single points on 6 structures in the DFT code, with a search for lower electronic states (159 atoms): 1,730 s on 16 vCPUs (Intel Xeon).", "HSE06-D3(BJ) single points on 6 structures in the DFT code, with a search for lower electronic states (159 atoms): 8,323 s on 16 vCPUs (AMD EPYC).", "r²SCAN+rVV10 force constants by finite differences in the DFT code, 38 runs (39 to 159 atoms): 302 to 3,845 s each on 16 vCPUs (AMD EPYC, Intel Xeon).", "r²SCAN+rVV10 scan of a by-product's bond to the surface in the DFT code, with the learned potential PET-MAD choosing the steps, 2 runs (159 atoms): 960 to 1,077 s each on 16 vCPUs (AMD EPYC, Intel Xeon).", "r²SCAN+rVV10 force constants by finite differences in the DFT code (3 atoms): 179 s on 8 vCPUs (Intel Xeon)."]}